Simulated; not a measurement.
{"formula": "Cu2MgSiSe2S2", "space_group": "C2", "property": "Bader charges", "method": {"name": "r²SCAN, with Bader's analysis of the density", "program": "our DFT code", "known_error": "In our tests on over 100 crystals, our DFT code's and VASP's mean charges of an element differed by 0.01 e in the median, and by about 0.3 e at most, in perchlorates, where our DFT code's match a calculation with all the electrons."}, "notes": ["A Bader charge is not an oxidation state: in a salt it's usually smaller, and in an alloy it also counts how the atoms share the space.", "Our own script averages the atoms' charges, and gives any maximum of the density on a bond between two like atoms of a non-metal or metalloid to those atoms.", "The remaining notes are on the crystal's structure and ground state.", "r²SCAN puts Cu's and Ag's filled d levels too high, so such a compound's gap is typically 0.6 to 1.1 eV too narrow, and can close."], "structure": {"cell": {"a": 11.84, "b": 5.529, "c": 5.541, "beta": 117.09}, "sites": [["Cu", "4c", 0.2504, 0, 0.2787], ["Mg", "2a", 0, 0.5118, 0], ["Si", "2b", 0, 0.9853, 0.5], ["Se", "4c", 0.1303, 0.2221, 0.8578], ["S", "4c", 0.1239, 0.7693, 0.3985]], "relaxed_in": "r²SCAN", "starting_structure": "a calculated one from the Open Quantum Materials Database"}, "values": {"mean_charges_e": {"Cu": 0.47, "Mg": 1.66, "Si": 2.4, "Se": -1.17, "S": -1.33}, "mean_basin_volumes_Å3": {"Cu": 14.6, "Mg": 6.7, "Si": 7.5, "Se": 31.4, "S": 27.6}}, "ground_state": {"method": "r²SCAN", "program": "our DFT code", "energy_above_hull_meV_per_atom": 22, "magnetic_order": "none"}, "run_times": {"this_property": ["Our DFT code, r²SCAN single point with Bader charges (8 atoms, 245 k-points): 28 s on 4 vCPUs (AMD EPYC)."]}}